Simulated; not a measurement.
{"formula": "RbNa2PmI6", "space_group": "R3", "property": "band gap", "method": {"name": "HSE06, without phonons or spin–orbit coupling, but for the values that name the coupling", "program": "our DFT code"}, "notes": ["HSE06's band edges were sought on its k-mesh, at points where the ground state's bands lie at or near their edges, and where its own levels pointed to a narrower gap. So a place that symmetry doesn't fix is usually taken from those bands, and is only rough.", "Real 4f levels can lie within the gap, and absorb light below it.", "Coordinates of k are in the reciprocal axes of the conventional cell.", "The remaining notes are on the crystal's structure and ground state.", "Pm is calculated as trivalent, with its 4f electrons held in the core, so their moment and levels are left out. Its PAW file is pslibrary's, regenerated with an added f projector that was set by agreement with VASP.", "The ground state's values with spin–orbit coupling are our DFT code's without it, plus the changes that VASP finds in r²SCAN, since our DFT code can't add it with our PAW files that hold 4f electrons in the core."], "caution": "The crystal's structure or ground state is in some doubt; see the notes after the results.", "values": {"band_gap_eV": 4.36, "gap_type": "indirect", "valence_top_at": "Γ", "conduction_bottom_at": "near k = (0.41, −0.07, 0.27)", "least_direct_gap_eV": 4.4, "least_direct_gap_at": "Γ", "band_gap_with_spin_orbit_eV": 4.01, "least_direct_gap_with_spin_orbit_eV": 4.07}, "structure": {"cell": {"a": 8.11, "c": 22.198}, "sites": [["Rb", "3a", 0, 0, 0], ["Na", "3a", 0, 0, 0.1936], ["Na", "3a", 0, 0, 0.7092], ["Pm", "3a", 0, 0, 0.5213], ["I", "9b", 0.0081, 0.3378, 0.1146], ["I", "9b", 0.0763, 0.7334, 0.277]], "relaxed_in": "r²SCAN+rVV10", "starting_structure": "a calculated one from the Alexandria database"}, "ground_state": {"method": "r²SCAN+rVV10", "program": "our DFT code", "energy_above_hull_meV_per_atom": 49, "band_gap_eV": 3.76, "band_gap_with_spin_orbit_eV": 3.41, "magnetic_order_without_4f_moments": "none"}, "notes_on_the_results": {"notes": ["The gap with spin–orbit coupling is HSE06's, less the 0.35 eV that the coupling takes from the gap in VASP's r²SCAN on this structure. That is only an estimate, and may be too wide, since VASP's band edges weren't searched for. The least direct gap with it is estimated in the same way. The coupling can't be added in our DFT code, since our PAW files with 4f electrons in the core are only scalar-relativistic.", "The remaining notes are on the crystal's structure and ground state.", "The ground state's band edges weren't searched for again with spin–orbit coupling, so its gap with that may be too wide."], "on_the_method": {"known_error": "In our tests on ten ionic halides to which it gave 4 to 6 eV, HSE06 was 1.1 to 2.6 eV narrower than the measured band gap."}}, "run_times": {"this_property": ["Our DFT code, HSE06 single point with band energies (10 atoms, 16 k-points, bands at 5 k-points): 74 s on 16 vCPUs (AMD EPYC)."]}}